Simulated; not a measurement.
{"formula": "La2Fe7", "space_group": "R-3m", "property": "magnetocrystalline anisotropy and orbital moments", "method": {"name": "r²SCAN with spin–orbit coupling, in the projected form, by second variation, summed by tetrahedra, without the spins' canting", "program": "dft", "known_error": "On 20 ferromagnetic metals in our tests, given their measured structures and orders, it had the measured easy direction for 16 and the anisotropy constant within a factor of two for 10, but another order can reverse its sign. r²SCAN has no unique form for spins that can tilt. On 60 random magnets with small cells, in the DFT code but with smearing, older PAW data and coarser k-meshes, the spin–orbit part in its multicollinear form, which we trust less, differed from the projected form's by a median of 21%, and had the other sign for 6."}, "notes": ["The anisotropy is for 0 K, and includes the dipolar energy. We haven't tested the orbital moments against measurements.", "An element's sites are numbered as they come in the structure.", "The remaining notes are on the crystal's structure and ground state.", "r²SCAN puts the magnetic metals Cr, Fe and Co too low in energy beside many of their compounds, so one that has been made can seem unstable, most of all where that element is among its competing phases.", "r²SCAN can give a metal moments that are too large, or that the real one lacks, and can choose the wrong order."], "structure": {"cell": {"a": 5.257, "c": 37.2}, "sites": [["La", "6c", 0, 0, 0.3515], ["La", "6c", 0, 0, 0.4487], ["Fe", "3a", 0, 0, 0], ["Fe", "6c", 0, 0, 0.1127], ["Fe", "6c", 0, 0, 0.2214], ["Fe", "9d", 0.5, 0, 0.5], ["Fe", "18h", 0.1628, 0.8372, 0.9412]], "relaxed_in": "r²SCAN", "starting_structure": "a guess, made by putting other elements into another crystal's structure, and relaxing or resizing it with learned potentials"}, "values": {"anisotropy_constant_MJ_per_m3": -2.12, "anisotropy_energy_meV_per_magnetic_atom": -0.28, "easy_plane_at_right_angles_to": "c", "direction_is_clear_of_the_k_point_error": true, "field_that_turns_it_out_of_the_plane_T": 4.1, "spin_magnetisation_T": 1.29, "orbital_moments_μB": {"spins along c": {"La1": -0.021, "La2": -0.016, "Fe1": 0.03, "Fe2": 0.025, "Fe3": 0.026, "Fe4": 0.05, "Fe5": 0.045}, "spins along a": {"La1": -0.018, "La2": -0.016, "Fe1": 0.046, "Fe2": 0.044, "Fe3": 0.042, "Fe4": 0.044, "Fe5": 0.04}}}, "ground_state": {"method": "r²SCAN", "program": "dft", "energy_above_hull_meV_per_atom": 144, "magnetic_order": "ferromagnetic"}, "notes_on_the_results": {"notes": ["Spin–orbit coupling is added to the collinear state by second variation. In r²SCAN the spin moments within atomic spheres are La1 −0.42, La2 −0.37, Fe1 2.70, Fe2 2.78, Fe3 2.76, Fe4 2.76, Fe5 2.72 μB. The magnetic atoms are taken to be those of Fe1, Fe2, Fe3, Fe4 and Fe5.", "The spins lie in the plane at right angles to c. Along c they cost 0.281 meV per magnetic atom more, so K = −2.12 MJ/m³, to within about 0.16 from the k-points and how they are summed.", "In meV per magnetic atom, the energy along a less that along c is made of −0.263 from spin–orbit coupling in second variation with smearing, −0.042 from removing the smearing and +0.025 from the dipolar fields between the atoms (without a sample's shape). Half the change in each element's spin–orbit energy is La −0.092, Fe −0.165. That splits what two elements cause together equally between them, and would add up to the first part if second order were exact.", "Orbital moments are means over a site's atoms, projected on orthogonalised (Löwdin) atomic orbitals, in second variation, and positive where parallel to the atom's spin.", "As a magnet it has no easy axis, and so no magnetic hardness.", "The dipolar part is summed over the spin density of the run without spin–orbit coupling. It leaves out each atom's field on itself, taking an atom to be all the points that lie nearest to it. With touching spheres as the atoms, it would be +0.027 meV per magnetic atom, in place of +0.025.", "In its projected form, r²SCAN sees the spin density only along the direction that is being tested, so a tilt of the spins away from that direction has no exchange field. Symmetry lets the spins cant when they lie along some of these directions. The projected form leaves out the energy of that canting, which can exceed the whole anisotropy, and reverse its sign.", "The finest k-mesh has 3,888 points. The directions' energies are summed on it by tetrahedra, which have no smearing but converge more slowly with the k-mesh. The density, the spin and orbital moments and the elements' shares have a Gaussian smearing of 0.1 eV. The PAW data and the cutoff, of 561 eV, are the defaults of the DFT code."]}, "run_times": {"this_property": ["r²SCAN single point (18 atoms, 144 k-points, spin-polarised): 49 s on 8 vCPUs (Intel Xeon).", "NumPy and SciPy, dipolar sum over the spin density: 14 s on 8 vCPUs (Intel Xeon).", "r²SCAN single point with force-theorem magnetic anisotropy, continued from the converged state, 2 runs (18 atoms, 144 k-points, spin-polarised): 7.7 min (1,152-point k-mesh for the non-self-consistent bands) and 17 min (3,888-point k-mesh for the non-self-consistent bands) on 8 vCPUs (Intel Xeon).", "Together these used 3.4 vCPU-hours."]}}